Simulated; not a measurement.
{"film": "hydrogenated amorphous carbon (a-C:H) with 36% H", "guest": "Sb", "charge": "0", "method": "Plane-wave PAW DFT in our DFT code, at Γ, in fixed periodic cells with one added atom of the guest. Many starts were proposed by a learned potential, and r²SCAN found every structure here, with a cutoff of 330 eV, coarse grids and a held total spin. Energies are single points at those structures, with a free spin and the program's search for lower electronic states, in r²SCAN, r²SCAN+rVV10 and PBEsol at 570 eV, and in HSE06 and DD-PBE0 at 510 eV. (The cutoffs are smooth, and the program's warnings quote their upper ends, 10% higher.) Another method may prefer another site, spin or path than r²SCAN's. DD-PBE0 is PBE0 with 1/ε∞ of exact exchange, here 0.27. A full shell with a wide gap was tested for a magnetic state only in r²SCAN. There is no spin–orbit coupling, and no thermal or zero-point term. A cell's highest filled and lowest empty Kohn–Sham levels are given where they lie at the guest, shifted for its images, which can put them outside the gap.", "cells": "The film is modelled by 5 periodic cells, with no surface, which were chosen from 12 for a low energy and a wide gap. Each was built from chosen groups, with no dangling bond, by Wooten, Winer and Weaire's bond switching on our own rough springs, at a chosen 1.75 g/cm³, so its chemistry is assumed, and a deposited film has more defects. The learned potential PET-MAD-S 1.6 then relaxed each, with or without a brief anneal, and kept whichever of 20 or more local disturbances lowered it, and r²SCAN+rVV10 relaxed it to zero stress. This record uses 2 of them.", "check_against_measurements": "This film and charge haven't been checked. In the method's main check, which it missed, singly charged ions' barriers in SiO₂ and As₂Se₃ were about a quarter too low. Six looser comparisons were from 56% too low to 31% too high, and four disputed or doubtful measurements were missed by factors of 2 to 9.", "known_errors": "Cells' barriers scatter by a median 21% of their mean. A missed chain leaves a barrier too high, and a missed site too low. Searched twice as hard from another seed, 11 barriers under 2.8 eV moved by a mean of 7% (37% at worst). Higher ones are usually too high: 11 moved by a mean of 12% (39% at worst), mostly downwards. The RPA, at r²SCAN's structures, differed from 113 full shells' barriers by a mean of 4%, and VASP's r²SCAN from 14 barriers by 1%. In cells four times as large, 9 barriers at charge +1 moved by a mean of 1.4%, and 3 other saddles weren't found again. Real films have rarer and deeper traps, and other defects, than a few small cells do.", "film_alone": {"atoms_in_a_cell": {"C": 96, "H": 54}, "density_g_per_cm3": 1.75, "r²SCAN_permittivity_at_Γ_as_a_median_of_three_cells": {"static": 3.82, "optical": 3.73}, "gap_at_Γ_eV": {"r²SCAN": 2.42, "r²SCAN+rVV10": 2.41, "PBEsol": 2.22, "HSE06": 3.15, "DD-PBE0": 4.03}}, "definitions": "A cell's barrier is the highest top on the lowest chain of hops found that takes the guest from its lowest site to a site at least 10 Å away, and counts from the lowest site. The search, in r²SCAN, pulled the guest from the low sites in many directions, ran elastic bands between some of them, converged the saddles that mattered, and relaxed to both sides of each. The other methods were run only at the first site and r²SCAN's one or two highest tops, so they can miss their own highest. It's that atom's own barrier, with no field and no other defect. The charge is the whole cell's, and the barrier has no correction for its images. The film's strain energy is that of its atoms as they stand, with the guest taken away, over the untouched film. Its lasting change compares the last site with the first, each emptied and relaxed. Two of the film's atoms count as bonded up to 0.33 Å over their covalent radii's sum, unless both are Si, Ge, B or P and they share two or more N, O or C neighbours. A bond is listed as broken or made only if their distance also changes by over 0.5 Å, and a metal's contacts with metals, Si or Ge aren't listed.", "this_charge's_mean_energy_over_the_stablest_at_mid-gap_eV": {"r²SCAN": 0.0, "HSE06": 0.0}, "mean_barrier_eV": {"r²SCAN": 2.77, "r²SCAN+rVV10": 2.75, "PBEsol": 2.48, "HSE06": 2.74, "DD-PBE0": 2.74}, "methods_spread_percent_of_r²SCAN's": 10, "methods_agree_on_the_cells'_order": true, "rates": {"about": "log₁₀ of the rate a second of such a move, from each method's mean barrier, with an assumed prefactor of 10¹³ a second, no field, and the film and the charge unchanged. An error of 0.2 eV is 1.5 powers of ten at 400 °C.", "100 °C": {"r²SCAN": -24.4, "r²SCAN+rVV10": -24.1, "PBEsol": -20.5, "HSE06": -24.0, "DD-PBE0": -24.0, "r²SCAN's_slowest_and_fastest_cells": [-27.7, -21.0]}, "400 °C": {"r²SCAN": -7.7, "r²SCAN+rVV10": -7.6, "PBEsol": -5.6, "HSE06": -7.5, "DD-PBE0": -7.5, "r²SCAN's_slowest_and_fastest_cells": [-9.6, -5.8]}}, "by_cell": {"cell 1": {"search": "10 paths that a learned potential proposed, 269 pulls (42 of them drawing together atoms of the film that had lost a bond) and 4 bands met 121 sites and 48 converged saddles, in 12,954 force calls, of which the last 7,383 gained little or nothing.", "barrier_eV": {"r²SCAN": 3.02, "r²SCAN+rVV10": 2.99, "PBEsol": 2.53, "HSE06": 2.97, "DD-PBE0": 2.97}, "r²SCAN": {"lowest_site": {"film's_bonds_changed": {"broken": {"C–H": 1}, "made": {"C–H": 1}}, "neighbours_Å": "C 2.24, C 2.29", "guest's_Bader_charge_e": 0.41, "cell's_moment_μB": 1.0, "guest's_Hirshfeld_moment_μB": 0.73, "lowest_empty_level": {"over_the_film's_valence_edge_eV": 1.58, "share_on_the_guest": 0.49}, "film's_strain_energy_eV": -0.29, "atoms_within_3.6_Å_of_the_guest_xyz": "C 1.26 1.36 1.25; C 2.18 0.53 0.47; H 1.33 0.80 -1.91; H 1.10 1.05 2.28; H -0.10 -1.33 2.43; H 2.01 -1.26 1.64; C 2.79 -0.71 1.11; H -2.12 1.82 -1.34; H -0.34 -2.18 -2.24; H 0.07 -0.72 -3.08; H -1.74 -2.61 -0.71; C 2.96 1.25 -0.63; C 1.17 2.88 1.09; C 2.26 1.38 -1.99; H -0.89 2.79 1.70; H -3.02 0.62 1.44; C -0.88 3.27 -0.39; H -2.61 2.21 0.30; H 3.14 -1.38 0.31; C -0.29 3.37 0.99; C -2.26 2.65 -0.63"}, "highest_top": {"distance_from_the_lowest_site_Å": 6.3, "film's_bonds_changed_since_then": "none", "neighbours_Å": "C 2.15, C 2.39", "guest's_Bader_charge_e": 0.53, "cell's_moment_μB": 1.0, "guest's_Hirshfeld_moment_μB": 0.03, "film's_strain_energy_eV": 1.09, "atoms_within_3.6_Å_of_the_guest_xyz": "C -1.12 0.65 -1.72; H 0.73 1.10 1.92; H 1.49 -1.36 1.18; H -0.29 2.18 0.92; C 0.15 0.25 -2.37; H -1.40 0.02 2.09; H -2.01 0.07 -1.91; C -1.19 2.09 -1.45; C 0.75 -0.98 -2.59; C 0.48 -2.19 -1.81; C 2.48 -0.92 1.24; H -2.38 -1.84 -0.18; C 1.45 -2.59 -0.96; C -1.22 2.71 1.09; H 1.32 3.01 -0.27; H -0.02 -1.67 2.89; C -1.98 2.70 -0.29; C -1.56 0.78 2.87; C 0.90 1.37 2.96; C 0.93 1.26 -3.03; C 3.28 -1.22 0.22; H -2.89 2.11 -0.14"}, "hops": [{"top_eV": 1.04, "neighbours_at_the_top_Å": "none (the nearest is H at 2.72)", "next_site_eV": 0.42, "neighbours_there_Å": "C 2.23, C 2.27", "guest_moves_Å": 1.6, "film's_largest_move_Å": 1.1}, {"top_eV": 3.02, "neighbours_at_the_top_Å": "C 2.15, C 2.39", "next_site_eV": 0.67, "neighbours_there_Å": "C 2.17, C 2.20", "guest_moves_Å": 5.4, "film's_largest_move_Å": 0.7, "lesser_sites_passed": 2}, {"top_eV": 1.72, "neighbours_at_the_top_Å": "C 2.29, C 2.64", "next_site_eV": 1.51, "neighbours_there_Å": "C 2.18", "guest_moves_Å": 1.3, "film's_largest_move_Å": 1.2}, {"top_eV": 1.81, "top_is": "the highest point of a pull or a band, as no saddle converged", "neighbours_at_the_top_Å": "H 2.13", "next_site_eV": 0.35, "neighbours_there_Å": "C 2.21, C 2.22", "guest_moves_Å": 4.1, "film's_largest_move_Å": 1.6}], "film's_bonds_changed_at_the_end": "none", "lasting_change_in_the_film_eV": 0.0}}, "cell 2": {"search": "137 pulls and 9 bands met 64 sites and 6 converged saddles, in 4,786 force calls, of which the last 3,737 gained little or nothing.", "barrier_eV": {"r²SCAN": 2.51, "r²SCAN+rVV10": 2.52, "PBEsol": 2.42, "HSE06": 2.5, "DD-PBE0": 2.5}, "r²SCAN": {"lowest_site": {"film's_bonds_changed": "none", "neighbours_Å": "C 2.20, C 2.28, C 2.35", "guest's_Bader_charge_e": 0.56, "cell's_moment_μB": 1.0, "guest's_Hirshfeld_moment_μB": 0.15, "film's_strain_energy_eV": 1.29, "atoms_within_3.6_Å_of_the_guest_xyz": "C -1.93 -0.80 -0.67; C -2.17 -0.22 0.68; C -1.34 -0.82 1.75; H 0.91 -1.36 1.86; H -1.95 -1.88 -0.71; H 1.21 -0.58 -2.71; C -1.12 0.08 2.82; C -2.40 -0.21 -1.98; C -1.86 1.14 -2.30; H 3.10 -0.85 -0.12; H -0.22 3.24 0.59; H -0.94 2.17 2.33; H 1.84 1.65 -2.25; C -3.08 0.83 1.10; H 0.49 -3.27 0.71; H -0.24 -1.61 -2.97; C 1.11 -2.27 2.41; H -1.48 -3.25 0.25"}, "highest_top": {"distance_from_the_lowest_site_Å": 6.2, "film's_bonds_changed_since_then": "none", "neighbours_Å": "H 1.98, H 2.00, H 2.15", "guest's_Bader_charge_e": 0.07, "cell's_moment_μB": 1.0, "guest's_Hirshfeld_moment_μB": 0.6, "highest_filled_level": {"over_the_film's_valence_edge_eV": 0.59, "share_on_the_guest": 0.48}, "lowest_empty_level": {"over_the_film's_valence_edge_eV": 1.62, "share_on_the_guest": 0.25}, "film's_strain_energy_eV": 0.37, "atoms_within_3.6_Å_of_the_guest_xyz": "H 0.27 1.62 -1.10; H -0.31 -1.85 0.67; H 1.81 -0.82 0.81; H -1.82 1.23 -0.86; H -2.26 -0.34 1.02; H 2.14 1.23 -0.48; H 0.57 2.44 1.36; C 0.09 -2.64 1.35; C 0.28 2.68 -1.42; C 2.39 -1.76 0.75; H -0.74 0.70 -2.93; C -2.00 2.29 -1.10; H -0.06 -2.32 2.38; C -3.13 -0.97 0.76; H 2.88 -1.76 -0.22; C 1.50 -2.96 0.91; C 2.60 2.18 -0.80; C -3.32 -0.89 -0.76; C 0.93 3.35 0.86"}, "hops": [{"top_eV": 1.05, "neighbours_at_the_top_Å": "C 2.25, C 2.57", "next_site_eV": 0.22, "neighbours_there_Å": "C 2.16, C 2.27", "guest_moves_Å": 2.2, "film's_largest_move_Å": 1.1, "lesser_sites_passed": 1}, {"top_eV": 2.51, "neighbours_at_the_top_Å": "H 1.98, H 2.00, H 2.15", "next_site_eV": 0.59, "neighbours_there_Å": "none (the nearest is H at 2.75)", "guest_moves_Å": 6.9, "film's_largest_move_Å": 1.1, "lesser_sites_passed": 1}, {"top_eV": 0.79, "neighbours_at_the_top_Å": "C 2.64", "next_site_eV": 0.62, "neighbours_there_Å": "H 2.10, C 2.32, C 2.37", "guest_moves_Å": 3.2, "film's_largest_move_Å": 0.3}, {"top_eV": 0.93, "neighbours_at_the_top_Å": "H 2.29, C 2.51", "next_site_eV": 0.0, "neighbours_there_Å": "C 2.20, C 2.28, C 2.35", "guest_moves_Å": 1.3, "film's_largest_move_Å": 1.1}], "film's_bonds_changed_at_the_end": "none", "lasting_change_in_the_film_eV": 0.0}}}, "doubts": ["Some of these results are doubtful; see the notes after them."], "notes_on_the_results": {"doubts": ["At the highest top in cell 1, in PBEsol, an electron lies in the film, away from the guest.", "At the highest top in cell 1, in r²SCAN, r²SCAN+rVV10, HSE06 and DD-PBE0, much of the spin lies in the film, away from the guest.", "At the lowest site in cell 2, in r²SCAN, r²SCAN+rVV10, PBEsol, HSE06 and DD-PBE0, much of the spin lies in the film, away from the guest."]}, "run_times": ["further relaxations at one charge, in r²SCAN at the searches' cutoff, in our DFT code, 2 runs (151 atoms): 118 to 132 s each on one H100.", "a stretch of the search for hops, in r²SCAN at the searches' cutoff, in our DFT code, 3 runs (151 atoms): 593 to 1,365 s each on one H100.", "searches for saddles and their ends with a learned potential, and not DFT, 2 runs (151 atoms): 238 to 248 s each on one shared H100.", "saddles from proposed paths, in r²SCAN at the searches' cutoff, in our DFT code (151 atoms): 445 s on one H100.", "single points in r²SCAN, with the search for lower states, in our DFT code, 7 runs (150 to 151 atoms): 172 to 442 s each on 8 vCPUs (AMD EPYC 9755).", "single points in r²SCAN, then r²SCAN+rVV10, then PBEsol, with the search for lower states, in our DFT code, 4 runs (151 atoms): 153 to 314 s each on 8 vCPUs (AMD EPYC 9755).", "single points in HSE06, then DD-PBE0, with the search for lower states, in our DFT code, 4 runs (151 atoms): 22 to 38 s each on one H100.", "relaxations of the film with the guest taken out, in r²SCAN at the searches' cutoff, in our DFT code, 2 runs (150 atoms): 124 to 194 s each on 4 vCPUs (AMD EPYC 9755)."]}